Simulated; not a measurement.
{"formula": "Cr4P3", "space_group": "Cmcm", "property": "orbital make-up of the electronic states", "method": {"name": "r²SCAN, with Löwdin's projections of the states", "program": "our DFT code", "known_error": "In our tests on 61 crystals, our DFT code and VASP agreed within 0.05 eV on a centre and 1 point on a share nine times in ten, but another choice of orbitals often changes a share by 10 to 60% of itself, and typically moves a centre by 0.1 eV, or by 0.3 for an early metal's d and 0.7 for a metal's p."}, "notes": ["Our DFT code projects the states on free atoms' orbitals, made orthogonal by Löwdin's method, and our own script averages over energy, so counts and shares are approximate.", "A shell's centre is the mean energy of the middle 80% of its filled states, over all its element's atoms, and its marks are the means around their 10% and 90% points. Its count includes its share of the bonds, so a formally empty shell has one too.", "Energies are from the Fermi level, and states are counted down to −17 eV. A shell may have gaps between its marks, so its centre is a mean and needn't be a level. Weight in a distant band can pull a mark far out, and the centre too.", "Densities of states are of both spins, and are converged to about 5%, except beside narrow peaks and in dips. Those at the Fermi level are averaged over about 0.1 eV, so beside a steep edge they take in its tail.", "The rest of the states lies in shells that aren't named, such as most elements' outer s, or in no orbital, as between the atoms. Most metals' empty p shells aren't projected on, so their neighbours' counts and shares take in part of that weight.", "The remaining notes are on the crystal's structure and ground state.", "r²SCAN puts the magnetic metals Cr, Fe and Co too low in energy beside many of their compounds, so one that has been made can seem unstable, most of all where that element is among its competing phases.", "r²SCAN can give a metal moments that are too large, or that the real one lacks, and can choose the wrong order.", "r²SCAN's large moments on Cr made several metals' volumes over 5% too large in our tests."], "values": {"filled_shells": {"Cr 3d": {"electrons_per_atom": 5.1, "centre_eV": -2.41, "lower_mark_eV": -5.6, "upper_mark_eV": -0.6}, "P 3p": {"electrons_per_atom": 3.8, "centre_eV": -4.3, "lower_mark_eV": -6.5, "upper_mark_eV": -1.7}}, "states_at_the_fermi_level_per_eV_per_atom": 0.51, "mean_states_per_eV_per_atom_in_ranges_from_the_fermi_level": {"−1.5 to 0 eV": 0.72, "−0.3 to 0 eV": 0.51, "0 to 0.3 eV": 0.45, "0 to 1.5 eV": 0.58}, "shares_at_the_fermi_level_percent": {"Cr 3d": 80, "P 3p": 13, "the rest": 7}, "states_at_the_fermi_level_per_eV_per_atom_of_its_element": {"Cr 3d": 0.71, "P 3p": 0.16}}, "structure": {"cell": {"a": 3.436, "b": 12.792, "c": 17.348}, "sites": [["Cr", "4a", 0, 0, 0], ["Cr", "4c", 0, 0.0552, 0.25], ["Cr", "8f", 0, 0.2622, 0.1632], ["Cr", "8f", 0, 0.3378, 0.5297], ["Cr", "8f", 0, 0.4629, 0.1179], ["P", "4c", 0, 0.4201, 0.25], ["P", "4c", 0, 0.698, 0.25], ["P", "8f", 0, 0.0919, 0.1143], ["P", "8f", 0, 0.1583, 0.5735]], "relaxed_in": "r²SCAN", "starting_structure": "a guess, made by putting other elements into another crystal's structure, and relaxing or resizing it with learned potentials"}, "ground_state": {"method": "r²SCAN", "program": "our DFT code", "energy_above_hull_meV_per_atom": 1, "magnetic_order": "antiferromagnetic"}, "notes_on_the_results": {"notes": ["Within 1.5 eV of the Fermi level the density of states, per eV and atom and averaged over about 0.1 eV, is highest (1.01) at −1.20 eV. Within 1.5 eV of the Fermi level it is lowest (0.40) at +0.15 eV."]}, "run_times": {"this_property": ["Our DFT code, r²SCAN single point with density of states (56 atoms, 90 k-points, 456-point k-mesh for the density of states, spin-polarised): 8.3 min on 16 vCPUs (AMD EPYC)."]}}